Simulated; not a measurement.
{"formula": "KSbBr6", "space_group": "P4_2/m", "property": "Mössbauer parameters", "of": {"nucleus": "121Sb"}, "method": {"name": "r²SCAN+rVV10", "program": "dft", "known_error": "In our tests its isomer shifts missed 16 measured ones by 0.5 mm/s on average, and its quadrupole couplings missed 83 measured ones of various elements, three of them Sb's, by 10% in the median."}, "notes": ["The parameters are for atoms at rest. Velocities are for the γ ray of 37.13 keV. The coupling is eQVzz, for the ground level's tabulated quadrupole moment Q of −543 mb (Stone, IAEA, INDC(NDS)-0833, 2021).", "The isomer shift is against InSb, from the density at the nucleus by a straight line that is fitted to the measured shifts of 16 sites. In our tests that line put InSb itself at +0.47 mm/s, and not at zero. How well it ranks similar crystals hasn't been tested.", "Spin–orbit coupling is left out, which can move the gradients at and beside Sb. In our tests it moved some heavy elements' by next to nothing, and Bi's in Bi₂Se₃ by over half.", "The remaining notes are on the crystal's structure and ground state.", "The gap of a halide in r²SCAN+rVV10 is typically 25 to 35% too narrow, by our tests."], "values": {"sites": {"Sb": {"isomer_shift_mm_per_s": 2.64, "quadrupole_coupling_mm_per_s": -1.07, "Vzz_1e21_V_per_m2": 2.44, "asymmetry": 0.06, "Vzz_axis": "at right angles to c (towards a neighbouring Br)"}}}, "structure": {"cell": {"a": 6.947, "c": 11.487}, "sites": [["K", "2e", 0, 0, 0.25], ["Sb", "2c", 0, 0.5, 0], ["Br", "4j", 0.1992, 0.1835, 0], ["Br", "8k", 0.2321, 0.6283, 0.157]], "relaxed_in": "r²SCAN+rVV10", "starting_structure": "a calculated one, made by putting other elements into a structure from the Materials Project or the Crystallography Open Database and relaxing it with the learned potential PET-OMat"}, "ground_state": {"method": "r²SCAN+rVV10", "program": "dft", "energy_above_hull_meV_per_atom": 10, "magnetic_order": "none"}, "notes_on_the_results": {"notes": ["By Löwdin's projections, Sb's valence shell holds 1.41 s and 2.36 p electrons, of which the p orbital along the axis of Vzz holds 0.78 electrons, and the two across it 0.79 each on average. These counts move charge from anions to cations, so they compare only between sites with like neighbours, and to about 0.03 electron. In our tests an imbalance of under 0.2 electron followed the gradient poorly. In a few test crystals an s electron was worth about −19 mm/s of shift, and a p electron +1.", "The remaining notes are on the crystal's structure and ground state.", "The crystal lies 10 meV per atom above another structure of this formula, one from Alexandria in space group C2/c."]}, "run_times": {"this_property": ["r²SCAN+rVV10 single point with electric field gradients (16 atoms, 64 k-points): 34 s on 4 vCPUs (Intel Xeon).", "r²SCAN+rVV10 single point (16 atoms, 64 k-points): 49 s on 4 vCPUs (Intel Xeon).", "Together these used 5.5 vCPU-minutes."]}}